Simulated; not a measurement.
{"series": "Br on the dangling bonds in a stack of SiO₂ on strained Si₀.₇₅Ge₀.₂₅(110)", "what_changes": "the site", "about": "These values are gathered from the members' own records, and the series may have further members that aren't given here. A pair of members is compared in the methods that have both. The methods disagree on it if two put it in opposite orders, each by more than any stated margin, and it's otherwise too close to tell if one is within that margin. Signs are counted likewise. A percentage is null where the mean size is within the margin. Agreement between methods doesn't show that they're right.", "quantities": [{"quantity": "the binding energy against the free atoms or radicals, in eV, with the Fermi level at mid-gap in Si₀.₇₅Ge₀.₂₅", "methods_and_checks": ["Plane-wave PAW DFT, with waves that fade out about a cutoff of 510 eV and end at 561, the one k-point (¼, ¼, ¼) and 0.01 eV of Gaussian smearing. The meta-GGA r²SCAN and the screened hybrid HSE06 each relaxed all the atoms, at a fixed lattice. The learned potential PET-MAD proposed the forms. Each defect is in its lowest held charge, and a group such as OH is whole unless a note says otherwise. A layer's band edges are calculated apart, in the same functional on a k-mesh, and lined up by the potential at its inner atoms. They are the bulk material's, and lack a thin layer's confinement, though a monolayer's are those of the lone sheet. A crystal's have r²SCAN's shift from spin–orbit coupling, which nothing else has, and a glass's lie in the tails of its bands. Against 10 measured activation energies of H₂'s reaction with dangling bonds and of the H's loss, with zero-point terms, HSE06 was 0.35 eV off on average (16% of their size). That missed our marks, but beat predicting no change between like cases. The others' mean misses were: HISS 0.36 eV (17%), r²SCAN 0.39 eV (18%). At the Si and Ge of a channel, its barriers counted from H₂ in the gas were on average 0.33 eV too low (21%), and its energies to free an H atom 0.48 eV too high (18%). Some of the measured barriers count from H₂ dissolved in the oxide, which could move that first error by 0.1 eV (6%) either way. Those are all in Si, SiGe, SiC or SiO₂, and no other material's, passivant's or step's energy was checked. r²SCAN's anharmonic X–H stretches were on average 2.6% from 12 measured ones, some of them on free surfaces. That failed our check, as it did no better between like cases than predicting no change. Against 10 measured levels of dangling bonds at Si and SiC under SiO₂, HSE06 was 0.58 eV off on average (28% of the gap). That failed our check, as it did no better between like cases than predicting no change. On Si its +1/0 levels were on average 0.31 eV too low (28%), and its 0/−1 levels 0.13 eV too high (12%). On SiC those of a C adatom over a second-layer C, which may not be the measured centre, were 2.01 eV too high (62%). Against 46 measured levels of main-group defects in bulk crystals, placed in the middle of such stacks' channels, HSE06 gave a value for 43, and was 0.13 eV off on average (7% of the gap). That missed our marks, but beat predicting no change between like cases. Against 24 measured levels of transition metals placed likewise, HSE06 was 0.18 eV off on average (13% of the gap). That passed our check. Against 9 measured levels in insulators, which are less surely assigned, HSE06 gave a value for 7, and was 0.54 eV off on average (8% of the insulator's calculated gap), mostly too low. That missed our marks, but beat predicting no change between like cases. Against 36 measured valence offsets at insulators, HSE06 was 0.73 eV off on average (36% of their size), mostly too low. That missed our marks, but beat predicting no change between like cases. HSE06's isotropic hyperfine couplings were a median of 22% from 9 measured ones. That missed our marks, but beat predicting no change between like cases."], "members": [{"member": "a dangling bond on Si, backed by three O, at H127, 4.3 Å into the amorphous SiO₂ from interface 2, strained Si₀.₇₅Ge₀.₂₅(110) under SiO₂", "note": "At mid-gap HSE06 has the charge +1 when bare, and 0 with the passivant. The stack was built round an H atom at this site, so a larger passivant may have less room than one that was there as the insulator grew. Bare: In r²SCAN the search found a lower electronic state for charge −1, whose energy is given without a relaxation of its own.", "HSE06": 3.64, "HISS": 3.68, "r²SCAN": 3.94}, {"member": "a dangling bond on Si, backed by two O and one Si, at H123, 1.4 Å into the amorphous SiO₂ from interface 1, strained Si₀.₇₅Ge₀.₂₅(110) under SiO₂", "note": "The stack was built round an H atom at this site, so a larger passivant may have less room than one that was there as the insulator grew.", "HSE06": 3.14, "HISS": 3.23, "r²SCAN": 3.33}], "agreement": {"margin": 0.05, "all methods": {"on_each_member's_sign": {"agree": 2, "disagree": 0}, "on_each_pair's_order": {"agree": 1, "disagree": 0}}, "HISS against HSE06": {"on_each_member's_sign": {"agree": 2, "disagree": 0}, "on_each_pair's_order": {"agree": 1, "disagree": 0}, "mean_difference": 0.065, "mean_absolute_difference_as_percent_of_the_mean_size": 1.9, "mean_absolute_difference_in_changes_between_members_as_percent_of_their_mean_size": 10.0}, "r²SCAN against HSE06": {"on_each_member's_sign": {"agree": 2, "disagree": 0}, "on_each_pair's_order": {"agree": 1, "disagree": 0}, "mean_difference": 0.245, "mean_absolute_difference_as_percent_of_the_mean_size": 7.2, "mean_absolute_difference_in_changes_between_members_as_percent_of_their_mean_size": 22.0}}}, {"quantity": "the energy that passivation takes up, in eV, with atoms exchanged with their elements and the Fermi level at mid-gap in Si₀.₇₅Ge₀.₂₅", "methods_and_checks": ["Plane-wave PAW DFT, with waves that fade out about a cutoff of 510 eV and end at 561, the one k-point (¼, ¼, ¼) and 0.01 eV of Gaussian smearing. The meta-GGA r²SCAN and the screened hybrid HSE06 each relaxed all the atoms, at a fixed lattice. The learned potential PET-MAD proposed the forms. Each defect is in its lowest held charge, and a group such as OH is whole unless a note says otherwise. A layer's band edges are calculated apart, in the same functional on a k-mesh, and lined up by the potential at its inner atoms. They are the bulk material's, and lack a thin layer's confinement, though a monolayer's are those of the lone sheet. A crystal's have r²SCAN's shift from spin–orbit coupling, which nothing else has, and a glass's lie in the tails of its bands. Against 10 measured activation energies of H₂'s reaction with dangling bonds and of the H's loss, with zero-point terms, HSE06 was 0.35 eV off on average (16% of their size). That missed our marks, but beat predicting no change between like cases. The others' mean misses were: HISS 0.36 eV (17%), r²SCAN 0.39 eV (18%). At the Si and Ge of a channel, its barriers counted from H₂ in the gas were on average 0.33 eV too low (21%), and its energies to free an H atom 0.48 eV too high (18%). Some of the measured barriers count from H₂ dissolved in the oxide, which could move that first error by 0.1 eV (6%) either way. Those are all in Si, SiGe, SiC or SiO₂, and no other material's, passivant's or step's energy was checked. r²SCAN's anharmonic X–H stretches were on average 2.6% from 12 measured ones, some of them on free surfaces. That failed our check, as it did no better between like cases than predicting no change. Against 10 measured levels of dangling bonds at Si and SiC under SiO₂, HSE06 was 0.58 eV off on average (28% of the gap). That failed our check, as it did no better between like cases than predicting no change. On Si its +1/0 levels were on average 0.31 eV too low (28%), and its 0/−1 levels 0.13 eV too high (12%). On SiC those of a C adatom over a second-layer C, which may not be the measured centre, were 2.01 eV too high (62%). Against 46 measured levels of main-group defects in bulk crystals, placed in the middle of such stacks' channels, HSE06 gave a value for 43, and was 0.13 eV off on average (7% of the gap). That missed our marks, but beat predicting no change between like cases. Against 24 measured levels of transition metals placed likewise, HSE06 was 0.18 eV off on average (13% of the gap). That passed our check. Against 9 measured levels in insulators, which are less surely assigned, HSE06 gave a value for 7, and was 0.54 eV off on average (8% of the insulator's calculated gap), mostly too low. That missed our marks, but beat predicting no change between like cases. Against 36 measured valence offsets at insulators, HSE06 was 0.73 eV off on average (36% of their size), mostly too low. That missed our marks, but beat predicting no change between like cases. HSE06's isotropic hyperfine couplings were a median of 22% from 9 measured ones. That missed our marks, but beat predicting no change between like cases."], "members": [{"member": "a dangling bond on Si, backed by three O, at H127, 4.3 Å into the amorphous SiO₂ from interface 2, strained Si₀.₇₅Ge₀.₂₅(110) under SiO₂", "note": "At mid-gap HSE06 has the charge +1 when bare, and 0 with the passivant. The stack was built round an H atom at this site, so a larger passivant may have less room than one that was there as the insulator grew. Bare: In r²SCAN the search found a lower electronic state for charge −1, whose energy is given without a relaxation of its own.", "HSE06": -2.5, "HISS": -2.62, "r²SCAN": -2.79}, {"member": "a dangling bond on Si, backed by two O and one Si, at H123, 1.4 Å into the amorphous SiO₂ from interface 1, strained Si₀.₇₅Ge₀.₂₅(110) under SiO₂", "note": "The stack was built round an H atom at this site, so a larger passivant may have less room than one that was there as the insulator grew.", "HSE06": -2.0, "HISS": -2.16, "r²SCAN": -2.19}], "agreement": {"margin": 0.05, "all methods": {"on_each_member's_sign": {"agree": 2, "disagree": 0}, "on_each_pair's_order": {"agree": 1, "disagree": 0}}, "HISS against HSE06": {"on_each_member's_sign": {"agree": 2, "disagree": 0}, "on_each_pair's_order": {"agree": 1, "disagree": 0}, "mean_difference": -0.14, "mean_absolute_difference_as_percent_of_the_mean_size": 6.2, "mean_absolute_difference_in_changes_between_members_as_percent_of_their_mean_size": 8.0}, "r²SCAN against HSE06": {"on_each_member's_sign": {"agree": 2, "disagree": 0}, "on_each_pair's_order": {"agree": 1, "disagree": 0}, "mean_difference": -0.24, "mean_absolute_difference_as_percent_of_the_mean_size": 10.7, "mean_absolute_difference_in_changes_between_members_as_percent_of_their_mean_size": 20.0}}}]}